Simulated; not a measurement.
{"formula": "HfMoSb4", "space_group": "Cm", "property": "orbital make-up of the electronic states", "method": {"name": "r²SCAN, with Löwdin's projections of the states", "program": "our DFT code", "known_error": "In our tests on 61 crystals, our DFT code and VASP agreed within 0.05 eV on a centre and 1 point on a share nine times in ten, but another choice of orbitals often changes a share by 10 to 60% of itself, and typically moves a centre by 0.1 eV, or by 0.3 for an early metal's d and 0.7 for a metal's p."}, "notes": ["Our DFT code projects the states on free atoms' orbitals, made orthogonal by Löwdin's method, and our own script averages over energy, so counts and shares are approximate.", "A shell's centre is the mean energy of the middle 80% of its filled states, over all its element's atoms, and its marks are the means around their 10% and 90% points. Its count includes its share of the bonds, so a formally empty shell has one too.", "Energies are from the Fermi level, and states are counted down to −17 eV. A shell may have gaps between its marks, so its centre is a mean and needn't be a level. Weight in a distant band can pull a mark far out, and the centre too.", "Densities of states are of both spins, and are converged to about 5%, except beside narrow peaks and in dips. Those at the Fermi level are averaged over about 0.1 eV, so beside a steep edge they take in its tail.", "The rest of the states lies in shells that aren't named, such as most elements' outer s, or in no orbital, as between the atoms. Most metals' empty p shells aren't projected on, so their neighbours' counts and shares take in part of that weight.", "These states are calculated without spin–orbit coupling, which would split Hf 5d and Sb 5p."], "caution": "The crystal's structure or ground state is in some doubt; see the notes after the results.", "values": {"filled_shells": {"Hf 5d": {"electrons_per_atom": 3.2, "centre_eV": -2.49, "lower_mark_eV": -7.9, "upper_mark_eV": -0.7}, "Mo 4d": {"electrons_per_atom": 5.5, "centre_eV": -2.49, "lower_mark_eV": -5.9, "upper_mark_eV": -1.0}, "Sb 5s": {"electrons_per_atom": 1.6, "centre_eV": -9.64, "lower_mark_eV": -11.8, "upper_mark_eV": -5.0}, "Sb 5p": {"electrons_per_atom": 3.3, "centre_eV": -3.36, "lower_mark_eV": -7.2, "upper_mark_eV": -1.1}}, "states_at_the_fermi_level_per_eV_per_atom": 0.07, "mean_states_per_eV_per_atom_in_ranges_from_the_fermi_level": {"−1.5 to 0 eV": 0.51, "−0.3 to 0 eV": 0.17, "0 to 0.3 eV": 0.26, "0 to 1.5 eV": 0.59}, "shares_at_the_fermi_level_percent": {"Sb 5p": 36, "Mo 4d": 31, "Hf 5d": 27, "Sb 5s": 4, "the rest": 3}, "states_at_the_fermi_level_per_eV_per_atom_of_its_element": {"Hf 5d": 0.11, "Mo 4d": 0.13, "Sb 5s": 0.004, "Sb 5p": 0.038}}, "structure": {"cell": {"a": 10.316, "b": 3.664, "c": 8.443, "beta": 119.63}, "sites": [["Hf", "2a", 0, 0, 0], ["Mo", "2a", 0.3042, 0, 0.3831], ["Sb", "2a", 0.2925, 0, 0.7136], ["Sb", "2a", 0.5609, 0, 0.3074], ["Sb", "2a", 0.7565, 0, 0.0976], ["Sb", "2a", 0.9952, 0, 0.6449]], "relaxed_in": "r²SCAN", "starting_structure": "a calculated one from the Materials Project"}, "ground_state": {"method": "r²SCAN", "program": "our DFT code", "energy_above_hull_meV_per_atom": 0, "magnetic_order": "none"}, "notes_on_the_results": {"notes": ["Within 1.5 eV of the Fermi level the density of states, per eV and atom and averaged over about 0.1 eV, is highest (0.88) at the lower end of that range. Within 1.5 eV of the Fermi level it is lowest (0.070) at the Fermi level.", "The remaining notes are on the crystal's structure and ground state.", "The ground state's bands, in r²SCAN, touch or overlap only slightly, and that functional can close a real gap."]}, "run_times": {"this_property": ["Our DFT code, r²SCAN single point with density of states (6 atoms, 9×9×9 k-mesh, 20×20×20 k-mesh for the density of states): 2.2 min on 16 vCPUs (AMD EPYC)."]}}